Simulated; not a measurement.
{"formula": "MgNi2Bi4", "space_group": "Cmcm", "property": "core-level shift in X-ray photoemission", "of": {"line": "Mg 2p", "reference": "magnesium, in space group 194"}, "method": {"name": "r²SCAN without spin–orbit coupling, with a core electron lifted to the Fermi level on one atom in a supercell of 70 atoms, and the valence electrons relaxed (ΔSCF). Our own script subtracts the reference crystal's result", "program": "VASP 6.6.1", "known_error": "In our tests on 43 lines of metals it missed the measured shifts by 0.3 eV on average, and Pd's and Pt's in intermetallics were about 0.6 too high."}, "notes": ["A positive shift is a higher binding energy than the reference's. The initial-state part is from the level's depth in the ground state, and the screening part is positive where the hole is screened less well than in the reference. Satellites, vibrations and surfaces are left out.", "The level's depth is from the crystal's own cell, and the screening part from two runs of the supercell with the same settings, with the hole and without. There the hole's atom is a species of its own, and the others may have softer PAW files.", "The reference was calculated at its measured structure."], "values": {"binding_energy_from_the_fermi_level_eV": 49.75, "binding_energy_shift_eV": 0.25, "initial_state_part_eV": 0.02, "screening_part_eV": 0.23, "counted_from": "the Fermi level", "reference_counted_from": "the Fermi level"}, "structure": {"cell": {"a": 3.997, "b": 13.25, "c": 12.659}, "sites": [["Mg", "4c", 0, 0.2032, 0.25], ["Ni", "4c", 0, 0.0106, 0.25], ["Ni", "4c", 0, 0.3957, 0.25], ["Bi", "8f", 0, 0.1581, 0.6191], ["Bi", "8f", 0, 0.4358, 0.6173]], "relaxed_in": "r²SCAN+rVV10", "starting_structure": "a calculated one from the Open Quantum Materials Database"}, "ground_state": {"method": "r²SCAN+rVV10", "program": "our DFT code", "energy_above_hull_meV_per_atom": 0, "magnetic_order": "none"}, "run_times": {"this_property": ["VASP, r²SCAN ground state with its core levels, 2 runs: 19 s (2 atoms, 5,733 k-points) and 9.6 min (14 atoms, 324 k-points) on 16 vCPUs.", "VASP, r²SCAN ΔSCF core-level binding energy from a ground state and a core-hole run, 2 runs: 2.1 min (36 atoms, 48 k-points) and 17 min (70 atoms, 16 k-points) on 16 vCPUs.", "Together these used 7.8 vCPU-hours.", "Its runs, timed or not, include those on its reference."]}}